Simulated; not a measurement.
{"subject": "Diffusion of one Ge adatom on Pt(100)", "series": ["Adatoms on Pt(100), in which the adatom changes", "Ge adatoms on metals' fcc (100) faces, in which the substrate's metal changes"], "substrate": "The cell has Pt₈₀ and one adatom, in 11.10 × 11.10 Å at 90°, and is 23.4 Å high. It was cut from the fcc crystal (a = 3.926 Å in r²SCAN+rVV10), with close-packed rows along x, and its lowest 32 atoms are held. The clean slab was relaxed in each semilocal method, also from one random shake, which found nothing lower by over 0.02 eV. No other reconstruction was tried, whatever the real face does.", "method": {"r²SCAN+rVV10": "Plane-wave PAW in the DFT code, with a cutoff of 570 eV (the middle of a smooth one), 3 × 3 k-points centred on Γ, Gaussian smearing of 0.15 eV extrapolated to zero, and a dipole correction. Sites and saddles were run without spin, unless a test of each found a lower magnetic state. Each site and saddle is converged to 0.03 eV/Å on DFT's own forces, and each saddle's DFT curvature along its path is negative or nearly zero, unless a doubt says otherwise. Forces had an SCF tolerance of 1e-6 eV an atom, which is looser than the default. Each energy had the default, and the program's search for lower electronic states.", "PBEsol": "Converged in the same way at its own lattice constant (-0.2%), with a cutoff of 420 eV. Its points began at r²SCAN+rVV10's, and it had no search of its own for other sites or paths.", "RPBE": "Converged in the same way at its own lattice constant (+1.7%), with a cutoff of 420 eV. Its points began at r²SCAN+rVV10's, and it had no search of its own for other sites or paths.", "search": "The learned potential PET-MAD-S v1.6.0, corrected to this case's 6 r²SCAN+rVV10 points, proposed the structures. From 5 unlike places it found 1 site and traced 1 path between sites. Exchange with the surface's atoms isn't covered. Every energy here is DFT's, but which sites a saddle joins, and the stability of each point in other directions, rest on that corrected potential.", "left_out": "The energies have no zero-point or thermal part, and no spin–orbit coupling. The cell is neutral, and the surface has no defects but those named."}, "known_errors": ["Against 87 measured barriers on flat faces, mostly of metals, r²SCAN+rVV10's median error is 26% (0.08 eV), more often too high than too low, which misses our mark of 20%. Between cases that share an adatom or a substrate and differ by over 0.1 eV, it has the right order in 169 of 186 pairs, with a mean error of 47% of the mean difference. The measurements have errors too, and those of different laboratories sometimes differ severalfold. On the 67 that all three have, the median errors are 25% in r²SCAN+rVV10, 26% in PBEsol and 19% in RPBE.", "Against 26 measured adsorption energies of metal atoms, nearly all on metals, r²SCAN+rVV10's median error is 26% (0.53 eV; always guessing the measured median gives 15%), and it binds too strongly in 21. That misses our mark of 10%.", "A harder search from other starts, begun on another potential, was made for 24 random cases of this sort. It changed none of 31 barriers by over 0.03 eV, and 2 more had a value in only one of the searches. Rearranged structures are only met by chance, and it met one over 0.1 eV below the usual search's lowest in 1 of those cases. In one its lowest site was 1.6 eV (20%) higher.", "In 15 random cases on flat metals, two more layers with a finer k-mesh and more vacuum changed barriers by a mean of 0.01 eV (2% of their mean size) and at most 0.03 eV, and adsorption energies by a mean of 0.04 eV (1% or less of their mean size) and at most 0.14 eV. In 1 case the larger cell gave no barrier. In one more the two cells' lowest sites were unlike structures, 2.8 eV apart.", "In 11 random cases on flat metals, a wider cell changed barriers by a mean of 0.01 eV (3% of their mean size) and at most 0.07 eV, and adsorption energies by a mean of 0.04 eV (1% of their mean size) and at most 0.11 eV. In one more the two cells' lowest sites were unlike structures, 1.1 eV apart."], "meanings": "An adsorption energy is from the clean slab and the free atom, and is negative where the atom binds. A barrier for hopping is the highest saddle on the lowest route that was found from the adatom's lowest site to a copy of it, less that site's energy. A structure counts as rearranged, and not as a site, if an atom of the slab has left its place, or if the adatom lies over 2 Å below where it would touch the slab from above (by covalent radii).", "energies_eV": {"barrier for hopping, in the easiest direction": {"r²SCAN+rVV10": 1.042, "PBEsol": 1.04, "RPBE": 0.884}, "adsorption energy": {"r²SCAN+rVV10": -6.644, "PBEsol": -6.69, "RPBE": -5.614}}, "agreement_between_methods": ["The barrier for hopping spans 0.158 eV among these 3 methods, or 16% of their mean size.", "The adsorption energy spans 1.076 eV among these 3 methods, or 17% of their mean size.", "They agree on the sign of each energy that more than one of them gives."], "rates_per_second": {"about": "At 25, 100, 250 and 400 °C, for crossing one copy of that saddle from the site that its barrier counts from, by transition-state theory with no tunnelling or recrossing. Every method takes r²SCAN+rVV10's prefactors, which treat the adatom alone, on a held slab, as a quantum harmonic oscillator. The prefactors haven't been checked against measurements, and an error of 0.1 eV in a barrier changes a rate 49-fold at 25 °C and 5.6-fold at 400 °C.", "hopping, in the easiest direction": {"prefactor": "4.4e12, 4.4e12, 4.4e12, 4.4e12 (from vibrations of 5.1, 5.2 and 5.2 THz at the site, and 4.7 and 6.8 THz across the saddle)", "r²SCAN+rVV10": "1.1e-5, 3.7e-2, 4.0e2, 6.9e4", "PBEsol": "1.2e-5, 3.9e-2, 4.2e2, 7.1e4", "RPBE": "5.0e-3, 5.0e0, 1.3e4, 1.0e6", "fastest_over_slowest": "4.7e2, 1.4e2, 33, 15"}}, "routes_in_r²SCAN+rVV10": {"barrier for hopping, in the easiest direction": "Routes of this height span the whole plane. On the corrected potential one of them has 1 move, of 2.8 Å, and advances by (-2.8, 0.0) Å."}, "sites_and_saddles_in_r²SCAN+rVV10": {"lowest site": {"place": "a fourfold hollow", "nearest_neighbours_A": "4 Pt at 2.44", "height_over_the_clean_slab's_outermost_atom_A": 1.43, "most_displaced_atom_of_the_slab": "Pt, by 0.15 Å", "adatom's_Bader_charge_e": 0.67, "adatom's_Hirshfeld_moment_muB": 0.0, "change_in_the_work_function_eV": -0.18, "atoms_around_the_adatom_A": "Ge 0.00 0.00 0.00; Pt -1.45 -1.45 -1.31; Pt 1.45 -1.45 -1.31; Pt 1.45 1.45 -1.31; Pt -1.45 1.45 -1.31; Pt 0.00 0.00 -3.30"}, "saddle of the hop": {"energy_over_the_lowest_site_eV": 1.042, "place": "a bridge", "nearest_neighbours_A": "2 Pt at 2.35", "height_over_the_clean_slab's_outermost_atom_A": 1.96, "most_displaced_atom_of_the_slab": "Pt, by 0.14 Å", "adatom's_Bader_charge_e": 0.69, "adatom's_Hirshfeld_moment_muB": 0.0, "change_in_the_work_function_eV": -0.28, "adatom's_rough_share_of_the_motion_along_the_path": 0.95, "atoms_around_the_adatom_A": "Ge 0.00 0.00 0.00; Pt 0.00 1.46 -1.84; Pt 0.00 -1.46 -1.84; Pt -2.79 1.39 -1.94; Pt 2.78 1.39 -1.94; Pt -2.79 -1.39 -1.95; Pt 2.79 -1.39 -1.95; Pt -1.37 0.00 -3.84; Pt 1.37 0.00 -3.84"}}, "clean_surface": {"work_function_eV": {"r²SCAN+rVV10": 5.83, "PBEsol": 5.8, "RPBE": 5.51}, "top_layer's_d_band_centre_from_the_Fermi_level_eV": {"r²SCAN+rVV10": {"Pt": -2.22}}}, "free_atom": {"moment_muB": {"r²SCAN+rVV10": 2.0, "PBEsol": 2.0, "RPBE": 2.0}}, "run_times": ["r²SCAN+rVV10 relaxation of a bulk metal in the DFT code (1 atoms): 10 s on 8 vCPUs (AMD EPYC).", "r²SCAN+rVV10 relaxation of a clean slab (80 atoms): 942 s on 16 vCPUs (AMD EPYC).", "search for sites and paths on the learned potential PET-MAD-S v1.6.0 (81 atoms): 136 s on 8 vCPUs (AMD EPYC).", "r²SCAN+rVV10 single points that steer the search in the DFT code (81 atoms): 17 s on one H100.", "search for sites and paths on the learned potential PET-MAD-S v1.6.0, corrected to the DFT points so far, 2 runs (81 atoms): 164 to 175 s each on 8 vCPUs (AMD EPYC, Intel Xeon).", "r²SCAN+rVV10 points that settle a minimum, and its search for lower states, in the DFT code (81 atoms): 57 s on one H100.", "r²SCAN+rVV10 points that settle a saddle, and its search for lower states, in the DFT code (81 atoms): 57 s on one H100.", "r²SCAN+rVV10 single point of a clean slab, with the search for lower states, in the DFT code (80 atoms): 872 s on 16 vCPUs (AMD EPYC).", "r²SCAN+rVV10 states of a free atom in the DFT code (1 atoms): 449 s on 8 vCPUs (Intel Xeon).", "r²SCAN+rVV10 single points for the adatom's vibrations in the DFT code, 2 runs (81 atoms): 29 to 32 s each on one H100.", "PBEsol relaxation of a bulk metal in the DFT code (1 atoms): 7 s on 8 vCPUs (AMD EPYC).", "PBEsol relaxation of a clean slab, 2 runs (80 atoms): 21 to 359 s each on 16 vCPUs (AMD EPYC).", "PBEsol single point of a clean slab, with the search for lower states, in the DFT code (80 atoms): 288 s on 16 vCPUs (AMD EPYC).", "PBEsol states of a free atom in the DFT code (1 atoms): 44 s on 8 vCPUs (Intel Xeon).", "PBEsol points that settle a minimum, and its search for lower states, in the DFT code (81 atoms): 30 s on one H100.", "PBEsol points that settle a saddle, and its search for lower states, in the DFT code (81 atoms): 32 s on one H100.", "RPBE relaxation of a bulk metal in the DFT code (1 atoms): 8 s on 8 vCPUs (AMD EPYC).", "RPBE relaxation of a clean slab, 2 runs (80 atoms): 20 to 306 s each on 16 vCPUs (AMD EPYC).", "RPBE single point of a clean slab, with the search for lower states, in the DFT code (80 atoms): 298 s on 16 vCPUs (AMD EPYC).", "RPBE states of a free atom in the DFT code (1 atoms): 73 s on 8 vCPUs (AMD EPYC 9755).", "RPBE points that settle a minimum, and its search for lower states, in the DFT code (81 atoms): 43 s on one H100.", "RPBE points that settle a saddle, and its search for lower states, in the DFT code (81 atoms): 38 s on one H100."]}